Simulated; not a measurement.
{"formula": "Rb2NiO2", "space_group": "I4/mmm", "property": "refractive index and optical absorption", "method": {"name": "r²SCAN+U by independent particles, moved to HSE06's gap, without excitons, local fields, phonons or spin–orbit coupling", "program": "dft", "known_error": "We have no test on magnets, and in our tests on 54 other crystals with direct gaps over 1.2 eV, it missed the refractive index measured below the gap by 3% on average."}, "notes": ["In a magnet one shift for all transitions is crude, and those within an ion's own shell, which colour many such crystals, are missing.", "The onsets share the error of HSE06's gap. In our tests on 44 magnetic insulators of 3d metals, HSE06 missed the measured gap, mostly an edge of absorption, by 0.7 eV on average, and was usually too wide.", "The remaining notes are on the crystal's structure and ground state.", "In our tests on oxides, the gap in r²SCAN with a U missed measured ones by 0.5 eV on average, and was about as often too wide as too narrow.", "r²SCAN+U can choose the wrong magnetic order, or give one to a crystal that really has none."], "caution": "The crystal's structure or ground state is in some doubt; see the notes after the results.", "values": {"refractive_index_at_long_wavelengths": 1.71, "electronic_permittivity": 2.92, "refractive_index_at_589_nm": 1.75, "refractive_index_at_589_nm_by_polarisation": {"across c": 1.64, "along c": 1.95}, "birefringence_at_long_wavelengths": 0.261, "birefringence_at_589_nm": 0.307, "abbe_number": 24, "onset_of_direct_absorption_at_1_per_μm_eV": 4.52, "onset_above_band_gap_eV": 0.41, "onset_of_direct_absorption_at_10_per_μm_eV": 4.93, "direct_absorption_at_589_nm_per_μm": 0, "efficiency_of_an_ideal_solar_cell_0.5_μm_thick_by_direct_absorption_percent": 0.0}, "structure": {"cell": {"a": 4.142, "c": 13.169}, "sites": [["Rb", "4e", 0, 0, 0.3458], ["Ni", "2a", 0, 0, 0], ["O", "4e", 0, 0, 0.1287]], "relaxed_in": "r²SCAN+U (U = 2.4 eV on Ni)", "starting_structure": "a measured one from the Crystallography Open Database"}, "ground_state": {"method": "r²SCAN+U", "program": "dft", "energy_above_hull_meV_per_atom": 0, "magnetic_order": "antiferromagnetic"}, "notes_on_the_results": {"notes": ["Every transition is moved up by 1.54 eV, which makes the least direct gap 4.28 eV, as in HSE06. The band gap in HSE06 is 4.12 eV, and without phonons nothing is absorbed between the two.", "The transition across r²SCAN+U's least direct gap is forbidden or nearly so: its Kane energy 2|p|²/m is under 0.01 eV. The first transition at that point whose mean Kane energy is 1 eV or more lies 3.05 eV higher.", "Some polarisation reaches 1 per μm at 4.51 eV, and at 5.43 eV all of them do, a spread of 0.92 eV. By axis, it is first reached at 5.43 eV across c and 4.51 eV along c. In between, the strongest absorption falls back to 0.33 per μm, at 4.84 eV.", "Up to 11 eV, the mean ε₂, smoothed, has peaks of 6.3 at 5.1 eV, 4.0 at 6.7 eV and 1.8 at 9.0 eV.", "The remaining notes are on the crystal's structure and ground state.", "Learned potentials relaxed some other structures of this formula and put them higher, and DFT didn't calculate them, so one may still be lower.", "The lowest calculated mixture of competing phases rests on the fitted energy of Ni, with which that metal's compounds are usually off by 0.1 eV for each of its atoms, and seldom by over 0.3. Alloys and other metal-rich compounds of Ni are left out in r²SCAN+U, and one of them might lower the mixture."]}, "run_times": {"this_property": ["HSE06 single point with band energies (10 atoms, 36 k-points, bands at 4 k-points, spin-polarised): 19 s on 16 vCPUs (Intel Xeon).", "r²SCAN+U single point with independent-particle optics, 2 runs (10 atoms, 200 k-points, spin-polarised): 41 s (1 k-point for the optics, 30 empty bands) and 8.2 min (53 empty bands) on 4 vCPUs (AMD EPYC).", "Together these used 41 vCPU-minutes."]}}